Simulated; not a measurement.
{"subject": "A step of wet etching: the Si–O bond of SiF₃–OSi(NH₂)₃, attacked in water by H₃PO₄, with 3 further water molecules", "context": "The cluster is a free molecule that stands for one site of silicon oxynitride, with no lattice to hold it. The etchant is met in hot phosphoric acid. Clusters and etchants are crossed systematically, so this needn't be a workable etch, and one step's rate isn't a film's etch rate.", "cluster_smiles": "N[Si](N)(N)[O:2][Si:1](F)(F)F", "etchant_smiles": "[OH:3]P(O)(O)=O", "numbered_atoms": "1 is the centre, 2 leaves it, and 3 or an atom like it attacks. Protons on N, O, S and halogens are free to move, so the names are of the starting forms.", "total_charge": 0, "method": {"search": "A learned potential (OrbMol-v2), with a correction for the solvent that we fitted to DFT, searched at random for the complexes, intermediates and saddles, with protons passing directly or by way of the other molecules. It kept only paths on which the named etchant breaks the named bond, though a water may bind the centre too, and which leave the cluster's other bonds whole. So an attack by another of the molecules, on another bond or on a capping group may be faster. Most of that search ran on a quicker network that we taught to copy the potential, which then refined the lowest. All structures are closed shells, so no path by way of radicals, or of the solid's own electrons and holes, was searched.", "structures_and_vibrations": "B3LYP-D4 in PySCF, in a C-PCM continuum of water with SMD's radii (but at least 2 Å for metals), then converged the lowest candidates, followed each saddle downhill to both its ends by relaxations in short steps, and gave the vibrations, by differences of its forces. Its basis is def2-SVP on H to F, and def2-TZVP on heavier atoms without the main groups' f functions, with diffuse functions on N, chalcogens and halogens. Every structure, vibration and energy here is from DFT or beyond. ", "energies": "Final energies are single points by PySCF, in the def2-TZVPD basis with density fitting, in SMD's continuum of water at 25 °C, with SMD18's radii for Br and I and at least 2 Å for each metal. Elements past Kr have def2's scalar-relativistic core potentials, and there is no other relativity, no spin–orbit coupling and no counterpoise correction. The second continuum is C-PCM, with 1.2 times the van der Waals radii (1.32 Å for H, and at least 2.4 Å for metals) and no surface tensions. The values in a vacuum are on the same structures. There most ions with two or more negative charges don't bind their last electrons, which only the basis holds in. CCSD(T) is a composite estimate of its basis limit in a vacuum, with ωB97M-V's solvation energy added: Hartree–Fock in quadruple zeta, MP2's correlation extrapolated from triple and quadruple zeta (both by PySCF), and Psi4's DLPNO-CCSD(T) less its local MP2 in triple zeta, with its normal cut-offs, but for a tight one on pairs and looser ones on triples. The bases are jun-cc-pV(n+d)Z for H, B to F and Al to Cl, cc-pwCVnZ for the d block, and aug-cc-pwCVnZ less its highest diffuse shell for the heavier p block, with core potentials from Cu on. The d block's outer cores and the heavier p block's d shells are correlated, and other cores are frozen. On 14 small reactions of ours, the local approximation was 0.014 eV (0.6% of their mean size) from canonical CCSD(T) on average, and at most 0.04 eV (3%), and bound every complex a little too weakly.", "charges_and_bond_orders": "Charges, Wiberg's bond orders (both in intrinsic atomic orbitals) and frontier levels are ωB97M-V's in SMD. Atoms are numbered by their lines in that point's own structure, and angles are in degrees.", "free_energies": "A free energy adds to each method's energy the zero-point and thermal terms of a rigid rotor and harmonic oscillator, with Grimme's free-rotor entropy for soft modes, at 1 mol/L. Each state is the lowest arrangement that was found for it, with no symmetry number or entropy of conformers, so values are for one bond. Changes of conformer and of hydrogen bonds, the moves of protons away from an intermediate's centre or within the reactants' and products' complexes, and a metal's uptake of water are all taken to be fast.", "barriers_and_rates": "The barrier is the largest rise in free energy along the path, from the separate reactants, their complex, or any intermediate that is reached before that rise's top. B3LYP-D4, with estimated thermal terms, judges which minima off the path are so reached. But where such a minimum seemed deep enough to raise the barrier, and its way in lay within about 30 kJ/mol of that top, ωB97M-V at 25 °C settles it for all methods. Every method's barrier is along the path that is lowest by ωB97M-V, which needn't be its own lowest. Rates are Eyring's, with no tunnelling or recrossing. The continuum is that of pure water at 25 °C at every temperature, which is a rough stand-in for a hot or concentrated bath, and its own entropy is counted in the energy. Bringing molecules together costs a gas's entropy here, so a barrier from the separate reactants probably grows too fast with temperature, by roughly 15 kJ/mol in 100 K, and these rates give no reliable activation energy."}, "known_errors": "These calculations missed their check against measurements, in every method. On 31 measured rates of molecules in water, ωB97M-V's barriers are 13 kJ/mol (17%) off on average, which is over a hundredfold in rate. It orders 49 of 53 clearly different pairs of molecules' rates rightly, but its differences are about as far off as the measured ones are large. Against 19 etch rates of Si, Ge and their compounds, each taken as one site's barrier, it's 27 kJ/mol (30%) off, and orders only 16 of 21 clear pairs rightly, so it doesn't predict selectivities. Its 22 activation energies are 30 kJ/mol (51%) too low on average. No molecule tested an oxidation, fluoride's attack on Si, or any bond of Si or Ge but Si–O, and nothing tested HfO₂, ZrO₂, a low-k film or any III–V compound but AlN. For Si–O bonds, ωB97M-V's barriers are 13 kJ/mol (19%) too high on average for four methylsiloxanes with H₃O⁺ and OH⁻, but 30 (30%) too low against six etch rates of silica. In our own tests, three new searches in place of the one, with an earlier and less thorough way of following them up, moved 102 barriers by 4 kJ/mol (6%) on average, 13 of them by over 10, and by at most 26. Converging and vibrating the structures again in a triple-zeta basis on every atom moved 21 smaller cases' barriers by 1.2 kJ/mol (1.4%) on average, and by at most 4. The forces leave out the grid's response. Adding it, on a finer grid, moved 34 structures' free energies by 0.3 kJ/mol on average (0.4% of a typical barrier), and by at most 3.", "separate_reactants": {"about": "The zero of every level is the cluster alone at 1 mol/L, and the etchant together with its waters at 1 mol/L, each in the continuum.", "cluster": {"centre": "Si6", "centre's_charge": 2.14, "centre's_neighbours": [{"atoms": "Si6–O5", "group": "O(Si), which leaves", "length_ang": 1.574, "bond_order": 0.83, "charge": -1.02, "hydrogen_bonds_accepted": 0}, {"atoms": "Si6–F7", "group": "F", "length_ang": 1.587, "bond_order": 0.66, "charge": -0.57, "hydrogen_bonds_accepted": 0, "angle_from_the_leaving_atom": 111}, {"atoms": "Si6–F8", "group": "F", "length_ang": 1.589, "bond_order": 0.65, "charge": -0.57, "hydrogen_bonds_accepted": 0, "angle_from_the_leaving_atom": 113}, {"atoms": "Si6–F9", "group": "F", "length_ang": 1.588, "bond_order": 0.66, "charge": -0.57, "hydrogen_bonds_accepted": 0, "angle_from_the_leaving_atom": 113}], "highest_filled_eV": -9.486, "lowest_empty_eV": 0.623}, "etchant_with_its_waters": {"molecules": "H₃PO₄ + 3 H₂O", "highest_filled_eV": -11.023, "imaginary_modes_counted_as_real_per_cm": ["14i"]}}, "mechanism": "associative: the centre takes a new group, and the bond breaks afterwards", "lowest_path_found": [{"point": "the reactants' complex", "molecules": "Si₂H₇N₃OF₃⁺ + H₂PO₄⁻ + 3 H₂O", "free_energy_at_25_C_kJ_per_mol": {"ωB97M-V": -3.2, "PBE0-D3(BJ)": -9.8, "r²SCAN-D4": -12.2, "LC-ωPBE-D3(BJ)": -6.4, "ωB97M-V in C-PCM": 1.6}, "energy_without_thermal_terms_by_ωB97M-V_kJ_per_mol": -75.3, "centre": "Si6", "centre's_charge": 2.13, "centre's_neighbours": [{"atoms": "Si6–O5", "group": "O(Si), which leaves", "length_ang": 1.575, "bond_order": 0.79, "charge": -1.01, "hydrogen_bonds_accepted": 0}, {"atoms": "Si6–F7", "group": "F", "length_ang": 1.584, "bond_order": 0.66, "charge": -0.56, "hydrogen_bonds_accepted": 0, "angle_from_the_leaving_atom": 114}, {"atoms": "Si6–F8", "group": "F", "length_ang": 1.592, "bond_order": 0.65, "charge": -0.57, "hydrogen_bonds_accepted": 0, "angle_from_the_leaving_atom": 110}, {"atoms": "Si6–F9", "group": "F", "length_ang": 1.581, "bond_order": 0.67, "charge": -0.56, "hydrogen_bonds_accepted": 0, "angle_from_the_leaving_atom": 114}]}, {"point": "held point 1", "what": "No lower saddle was found for this part, in which Si6–O14 forms. In its place this is the structure relaxed with Si6–O14 held apart, from which DFT falls to the bonded side when it's let go.", "force_left_on_that_bond_eV_per_ang": 0.06, "free_energy_at_25_C_kJ_per_mol": {"ωB97M-V": 5.4, "PBE0-D3(BJ)": -4.3, "r²SCAN-D4": -6.3, "LC-ωPBE-D3(BJ)": 0.5, "ωB97M-V in C-PCM": 13.1}, "energy_without_thermal_terms_by_ωB97M-V_kJ_per_mol": -68.7, "centre": "Si6", "centre's_charge": 2.14, "centre's_neighbours": [{"atoms": "Si6–O5", "group": "O(Si), which leaves", "length_ang": 1.581, "bond_order": 0.78, "charge": -1.01, "hydrogen_bonds_accepted": 0}, {"atoms": "Si6–F7", "group": "F", "length_ang": 1.583, "bond_order": 0.66, "charge": -0.56, "hydrogen_bonds_accepted": 0, "angle_from_the_leaving_atom": 113}, {"atoms": "Si6–F8", "group": "F", "length_ang": 1.58, "bond_order": 0.67, "charge": -0.56, "hydrogen_bonds_accepted": 0, "angle_from_the_leaving_atom": 113}, {"atoms": "Si6–F9", "group": "F", "length_ang": 1.588, "bond_order": 0.66, "charge": -0.57, "hydrogen_bonds_accepted": 0, "angle_from_the_leaving_atom": 111}, {"atoms": "Si6–O14", "group": "O(P)", "length_ang": 3.368, "bond_order": 0, "charge": -1.07, "hydrogen_bonds_accepted": 1, "angle_from_the_leaving_atom": 75}]}, {"point": "intermediate 1", "what": "an adduct", "molecules": "Si₂H₉PN₃O₅F₃ + 3 H₂O", "free_energy_at_25_C_kJ_per_mol": {"ωB97M-V": -26.9, "PBE0-D3(BJ)": -29.2, "r²SCAN-D4": -31.1, "LC-ωPBE-D3(BJ)": -33.4, "ωB97M-V in C-PCM": -14.0}, "energy_without_thermal_terms_by_ωB97M-V_kJ_per_mol": -104.4, "centre": "Si6", "centre's_charge": 2.02, "centre's_neighbours": [{"atoms": "Si6–O5", "group": "O(Si), which leaves", "length_ang": 1.649, "bond_order": 0.67, "charge": -1.01, "hydrogen_bonds_accepted": 0}, {"atoms": "Si6–F7", "group": "F", "length_ang": 1.636, "bond_order": 0.6, "charge": -0.59, "hydrogen_bonds_accepted": 0, "angle_from_the_leaving_atom": 122}, {"atoms": "Si6–F8", "group": "F", "length_ang": 1.646, "bond_order": 0.58, "charge": -0.59, "hydrogen_bonds_accepted": 1, "angle_from_the_leaving_atom": 118}, {"atoms": "Si6–F9", "group": "F", "length_ang": 1.68, "bond_order": 0.54, "charge": -0.64, "hydrogen_bonds_accepted": 0, "angle_from_the_leaving_atom": 92}, {"atoms": "Si6–O13", "group": "O(P)", "length_ang": 1.768, "bond_order": 0.51, "charge": -0.99, "hydrogen_bonds_accepted": 0, "angle_from_the_leaving_atom": 91}]}, {"point": "saddle 1", "what": "Between the two ends of its descents, Si6–O15 forms.", "unstable_mode_per_cm": "88i", "that_mode_mostly_changes": ["Si6–O15"], "free_energy_at_25_C_kJ_per_mol": {"ωB97M-V": -1.2, "PBE0-D3(BJ)": -3.8, "r²SCAN-D4": -10.6, "LC-ωPBE-D3(BJ)": -9.6, "ωB97M-V in C-PCM": 11.6}, "energy_without_thermal_terms_by_ωB97M-V_kJ_per_mol": -83.4, "centre": "Si6", "centre's_charge": 2.0, "centre's_neighbours": [{"atoms": "Si6–O5", "group": "O(Si), which leaves", "length_ang": 1.677, "bond_order": 0.61, "charge": -1.0, "hydrogen_bonds_accepted": 0}, {"atoms": "Si6–F7", "group": "F", "length_ang": 1.646, "bond_order": 0.59, "charge": -0.6, "hydrogen_bonds_accepted": 0, "angle_from_the_leaving_atom": 107}, {"atoms": "Si6–F8", "group": "F", "length_ang": 1.713, "bond_order": 0.49, "charge": -0.62, "hydrogen_bonds_accepted": 1, "angle_from_the_leaving_atom": 94}, {"atoms": "Si6–F9", "group": "F", "length_ang": 1.665, "bond_order": 0.55, "charge": -0.63, "hydrogen_bonds_accepted": 0, "angle_from_the_leaving_atom": 96}, {"atoms": "Si6–O13", "group": "O(P)", "length_ang": 1.693, "bond_order": 0.62, "charge": -0.98, "hydrogen_bonds_accepted": 0, "angle_from_the_leaving_atom": 107}, {"atoms": "Si6–O15", "group": "OH₂", "length_ang": 2.942, "bond_order": 0.07, "charge": -0.81, "hydrogen_bonds_accepted": 0, "angle_from_the_leaving_atom": 180}]}, {"point": "intermediate 2", "what": "an adduct", "molecules": "Si₂H₁₁PN₃O₆F₃ + 2 H₂O", "free_energy_at_25_C_kJ_per_mol": {"ωB97M-V": -26.8, "PBE0-D3(BJ)": -30.2, "r²SCAN-D4": -38.9, "LC-ωPBE-D3(BJ)": -37.4, "ωB97M-V in C-PCM": -13.8}, "energy_without_thermal_terms_by_ωB97M-V_kJ_per_mol": -121.4, "centre": "Si6", "centre's_charge": 1.94, "centre's_neighbours": [{"atoms": "Si6–O5", "group": "O(Si), which leaves", "length_ang": 1.749, "bond_order": 0.54, "charge": -0.99, "hydrogen_bonds_accepted": 0}, {"atoms": "Si6–F7", "group": "F", "length_ang": 1.681, "bond_order": 0.53, "charge": -0.64, "hydrogen_bonds_accepted": 0, "angle_from_the_leaving_atom": 93}, {"atoms": "Si6–F8", "group": "F", "length_ang": 1.714, "bond_order": 0.48, "charge": -0.61, "hydrogen_bonds_accepted": 1, "angle_from_the_leaving_atom": 91}, {"atoms": "Si6–F9", "group": "F", "length_ang": 1.7, "bond_order": 0.49, "charge": -0.63, "hydrogen_bonds_accepted": 1, "angle_from_the_leaving_atom": 92}, {"atoms": "Si6–O13", "group": "O(P)", "length_ang": 1.751, "bond_order": 0.53, "charge": -1.0, "hydrogen_bonds_accepted": 0, "angle_from_the_leaving_atom": 94}, {"atoms": "Si6–O15", "group": "OH₂", "length_ang": 1.889, "bond_order": 0.41, "charge": -0.69, "hydrogen_bonds_accepted": 0, "angle_from_the_leaving_atom": 179}]}, {"point": "saddle 2", "what": "Between the two ends of its descents, H24 moves from O15 to O16 and H31 moves from O16 to O10.", "unstable_mode_per_cm": "374i", "that_mode_mostly_changes": ["O10–H31", "O16–H31"], "free_energy_at_25_C_kJ_per_mol": {"ωB97M-V": -19.4, "PBE0-D3(BJ)": -26.7, "r²SCAN-D4": -37.5, "LC-ωPBE-D3(BJ)": -33.2, "ωB97M-V in C-PCM": -8.0}, "energy_without_thermal_terms_by_ωB97M-V_kJ_per_mol": -103.6, "centre": "Si6", "centre's_charge": 1.92, "centre's_neighbours": [{"atoms": "Si6–O5", "group": "O(Si), which leaves", "length_ang": 1.786, "bond_order": 0.51, "charge": -0.99, "hydrogen_bonds_accepted": 0}, {"atoms": "Si6–F7", "group": "F", "length_ang": 1.69, "bond_order": 0.52, "charge": -0.64, "hydrogen_bonds_accepted": 0, "angle_from_the_leaving_atom": 90}, {"atoms": "Si6–F8", "group": "F", "length_ang": 1.736, "bond_order": 0.46, "charge": -0.61, "hydrogen_bonds_accepted": 1, "angle_from_the_leaving_atom": 88}, {"atoms": "Si6–F9", "group": "F", "length_ang": 1.721, "bond_order": 0.48, "charge": -0.64, "hydrogen_bonds_accepted": 1, "angle_from_the_leaving_atom": 89}, {"atoms": "Si6–O13", "group": "O(P)", "length_ang": 1.79, "bond_order": 0.49, "charge": -1.0, "hydrogen_bonds_accepted": 0, "angle_from_the_leaving_atom": 89}, {"atoms": "Si6–O15", "group": "OH", "length_ang": 1.763, "bond_order": 0.55, "charge": -0.85, "hydrogen_bonds_accepted": 1, "angle_from_the_leaving_atom": 178}], "other_changing_bonds": [{"atoms": "O10–H31", "length_ang": 1.298, "bond_order": 0.34}, {"atoms": "O15–H24", "length_ang": 1.431, "bond_order": 0.24}, {"atoms": "O16–H24", "length_ang": 1.061, "bond_order": 0.59}, {"atoms": "O16–H31", "length_ang": 1.135, "bond_order": 0.49}]}, {"point": "intermediate 3", "what": "an adduct", "molecules": "Si₂H₁₁PN₃O₆F₃ + 2 H₂O", "free_energy_at_25_C_kJ_per_mol": {"ωB97M-V": -33.4, "PBE0-D3(BJ)": -32.9, "r²SCAN-D4": -41.7, "LC-ωPBE-D3(BJ)": -41.2, "ωB97M-V in C-PCM": -28.1}, "energy_without_thermal_terms_by_ωB97M-V_kJ_per_mol": -128.0, "centre": "Si6", "centre's_charge": 1.92, "centre's_neighbours": [{"atoms": "Si6–O5", "group": "O(Si), which leaves", "length_ang": 1.775, "bond_order": 0.52, "charge": -1.0, "hydrogen_bonds_accepted": 0}, {"atoms": "Si6–F7", "group": "F", "length_ang": 1.687, "bond_order": 0.52, "charge": -0.64, "hydrogen_bonds_accepted": 0, "angle_from_the_leaving_atom": 91}, {"atoms": "Si6–F8", "group": "F", "length_ang": 1.73, "bond_order": 0.47, "charge": -0.61, "hydrogen_bonds_accepted": 1, "angle_from_the_leaving_atom": 89}, {"atoms": "Si6–F9", "group": "F", "length_ang": 1.714, "bond_order": 0.48, "charge": -0.64, "hydrogen_bonds_accepted": 1, "angle_from_the_leaving_atom": 90}, {"atoms": "Si6–O13", "group": "O(P)", "length_ang": 1.833, "bond_order": 0.45, "charge": -0.99, "hydrogen_bonds_accepted": 0, "angle_from_the_leaving_atom": 87}, {"atoms": "Si6–O15", "group": "OH", "length_ang": 1.765, "bond_order": 0.56, "charge": -0.86, "hydrogen_bonds_accepted": 1, "angle_from_the_leaving_atom": 177}]}, {"point": "saddle 3", "what": "Between the two ends of its descents, H24 moves from O16 to O5.", "unstable_mode_per_cm": "569i", "that_mode_mostly_changes": ["O5–H24", "O16–H24"], "free_energy_at_25_C_kJ_per_mol": {"ωB97M-V": -10.4, "PBE0-D3(BJ)": -8.7, "r²SCAN-D4": -21.4, "LC-ωPBE-D3(BJ)": -19.6, "ωB97M-V in C-PCM": -1.8}, "energy_without_thermal_terms_by_ωB97M-V_kJ_per_mol": -92.1, "centre": "Si6", "centre's_charge": 1.94, "centre's_neighbours": [{"atoms": "Si6–O5", "group": "O(Si), which leaves", "length_ang": 1.888, "bond_order": 0.41, "charge": -0.91, "hydrogen_bonds_accepted": 1}, {"atoms": "Si6–F7", "group": "F", "length_ang": 1.688, "bond_order": 0.52, "charge": -0.64, "hydrogen_bonds_accepted": 0, "angle_from_the_leaving_atom": 89}, {"atoms": "Si6–F8", "group": "F", "length_ang": 1.706, "bond_order": 0.49, "charge": -0.62, "hydrogen_bonds_accepted": 0, "angle_from_the_leaving_atom": 86}, {"atoms": "Si6–F9", "group": "F", "length_ang": 1.681, "bond_order": 0.53, "charge": -0.64, "hydrogen_bonds_accepted": 0, "angle_from_the_leaving_atom": 176}, {"atoms": "Si6–O13", "group": "O(P)", "length_ang": 1.815, "bond_order": 0.47, "charge": -0.98, "hydrogen_bonds_accepted": 0, "angle_from_the_leaving_atom": 88}, {"atoms": "Si6–O15", "group": "OH", "length_ang": 1.746, "bond_order": 0.56, "charge": -0.88, "hydrogen_bonds_accepted": 1, "angle_from_the_leaving_atom": 90}], "other_changing_bonds": [{"atoms": "O5–H24", "length_ang": 1.224, "bond_order": 0.4}, {"atoms": "O16–H24", "length_ang": 1.197, "bond_order": 0.43}]}, {"point": "intermediate 4", "what": "an adduct", "molecules": "Si₂H₁₁PN₃O₆F₃ + 2 H₂O", "free_energy_at_25_C_kJ_per_mol": {"ωB97M-V": -16.0, "PBE0-D3(BJ)": -11.7, "r²SCAN-D4": -21.4, "LC-ωPBE-D3(BJ)": -22.8, "ωB97M-V in C-PCM": -12.3}, "energy_without_thermal_terms_by_ωB97M-V_kJ_per_mol": -99.7, "centre": "Si6", "centre's_charge": 1.95, "centre's_neighbours": [{"atoms": "Si6–O5", "group": "OH(Si), which leaves", "length_ang": 1.968, "bond_order": 0.34, "charge": -0.85, "hydrogen_bonds_accepted": 0}, {"atoms": "Si6–F7", "group": "F", "length_ang": 1.683, "bond_order": 0.53, "charge": -0.64, "hydrogen_bonds_accepted": 0, "angle_from_the_leaving_atom": 87}, {"atoms": "Si6–F8", "group": "F", "length_ang": 1.695, "bond_order": 0.5, "charge": -0.62, "hydrogen_bonds_accepted": 0, "angle_from_the_leaving_atom": 83}, {"atoms": "Si6–F9", "group": "F", "length_ang": 1.669, "bond_order": 0.54, "charge": -0.63, "hydrogen_bonds_accepted": 0, "angle_from_the_leaving_atom": 175}, {"atoms": "Si6–O13", "group": "O(P)", "length_ang": 1.799, "bond_order": 0.49, "charge": -0.98, "hydrogen_bonds_accepted": 0, "angle_from_the_leaving_atom": 87}, {"atoms": "Si6–O15", "group": "OH", "length_ang": 1.734, "bond_order": 0.58, "charge": -0.88, "hydrogen_bonds_accepted": 1, "angle_from_the_leaving_atom": 88}]}, {"point": "saddle 4", "what": "Between the two ends of its descents, Si6–O5 breaks.", "unstable_mode_per_cm": "46i", "that_mode_mostly_changes": ["O5–Si6"], "free_energy_at_25_C_kJ_per_mol": {"ωB97M-V": -9.2, "PBE0-D3(BJ)": -6.2, "r²SCAN-D4": -13.7, "LC-ωPBE-D3(BJ)": -12.7, "ωB97M-V in C-PCM": -4.3}, "energy_without_thermal_terms_by_ωB97M-V_kJ_per_mol": -88.3, "centre": "Si6", "centre's_charge": 2.0, "centre's_neighbours": [{"atoms": "Si6–O5", "group": "OH(Si), which leaves", "length_ang": 2.902, "bond_order": 0.06, "charge": -0.91, "hydrogen_bonds_accepted": 0}, {"atoms": "Si6–F7", "group": "F", "length_ang": 1.675, "bond_order": 0.55, "charge": -0.63, "hydrogen_bonds_accepted": 0, "angle_from_the_leaving_atom": 90}, {"atoms": "Si6–F8", "group": "F", "length_ang": 1.655, "bond_order": 0.56, "charge": -0.59, "hydrogen_bonds_accepted": 0, "angle_from_the_leaving_atom": 72}, {"atoms": "Si6–F9", "group": "F", "length_ang": 1.64, "bond_order": 0.57, "charge": -0.59, "hydrogen_bonds_accepted": 1, "angle_from_the_leaving_atom": 173}, {"atoms": "Si6–O13", "group": "O(P)", "length_ang": 1.747, "bond_order": 0.54, "charge": -0.99, "hydrogen_bonds_accepted": 0, "angle_from_the_leaving_atom": 79}, {"atoms": "Si6–O15", "group": "OH", "length_ang": 1.686, "bond_order": 0.67, "charge": -0.87, "hydrogen_bonds_accepted": 1, "angle_from_the_leaving_atom": 77}]}, {"point": "the products' complex", "molecules": "SiH₂PO₅F₃²⁻ + SiH₉N₃O²⁺ + 2 H₂O", "free_energy_at_25_C_kJ_per_mol": {"ωB97M-V": -22.7, "PBE0-D3(BJ)": -31.7, "r²SCAN-D4": -37.6, "LC-ωPBE-D3(BJ)": -32.9, "ωB97M-V in C-PCM": -15.5}, "energy_without_thermal_terms_by_ωB97M-V_kJ_per_mol": -111.2, "centre": "Si6", "centre's_charge": 2.0, "centre's_neighbours": [{"atoms": "Si6–O5", "group": "OH(Si), which leaves", "length_ang": 4.262, "bond_order": 0, "charge": -0.91, "hydrogen_bonds_accepted": 0}, {"atoms": "Si6–F7", "group": "F", "length_ang": 1.712, "bond_order": 0.48, "charge": -0.62, "hydrogen_bonds_accepted": 1}, {"atoms": "Si6–F8", "group": "F", "length_ang": 1.711, "bond_order": 0.5, "charge": -0.63, "hydrogen_bonds_accepted": 1}, {"atoms": "Si6–F9", "group": "F", "length_ang": 1.631, "bond_order": 0.61, "charge": -0.59, "hydrogen_bonds_accepted": 0}, {"atoms": "Si6–O13", "group": "O(P)", "length_ang": 1.681, "bond_order": 0.63, "charge": -0.99, "hydrogen_bonds_accepted": 0}, {"atoms": "Si6–O15", "group": "OH", "length_ang": 1.66, "bond_order": 0.71, "charge": -0.89, "hydrogen_bonds_accepted": 1}]}], "barrier": {"at_25_C_kJ_per_mol": {"ωB97M-V": 25.7, "PBE0-D3(BJ)": 28.2, "r²SCAN-D4": 28.0, "LC-ωPBE-D3(BJ)": 28.6, "ωB97M-V in C-PCM": 26.3}, "range_over_the_methods_kJ_per_mol": 2.9, "that_range_as_percent_of_ωB97M-V's_barrier": 11, "by_ωB97M-V_it_runs": "from intermediate 1 to saddle 1", "its_parts_by_ωB97M-V_kJ_per_mol": {"energy_in_a_vacuum": 67.7, "the_continuum": -46.7, "zero_point_energy": 3.0, "thermal_enthalpy": -2.7, "minus_T_times_entropy": 4.4}, "the_same_rise_by_the_structures'_B3LYP-D4_kJ_per_mol": 20.7}, "rates": [{"celsius": 25, "barrier_by_ωB97M-V_kJ_per_mol": 25.7, "log10_of_the_rate_per_second_with_1_mol_per_L_of_etchant": {"ωB97M-V": 8.3, "PBE0-D3(BJ)": 7.9, "r²SCAN-D4": 7.9, "LC-ωPBE-D3(BJ)": 7.8, "ωB97M-V in C-PCM": 8.2}}, {"celsius": 80, "barrier_by_ωB97M-V_kJ_per_mol": 26.5, "log10_of_the_rate_per_second_with_1_mol_per_L_of_etchant": {"ωB97M-V": 8.9, "PBE0-D3(BJ)": 8.8, "r²SCAN-D4": 8.9, "LC-ωPBE-D3(BJ)": 8.8, "ωB97M-V in C-PCM": 8.9}}, {"celsius": 160, "barrier_by_ωB97M-V_kJ_per_mol": 34.8, "log10_of_the_rate_per_second_with_1_mol_per_L_of_etchant": {"ωB97M-V": 8.8, "PBE0-D3(BJ)": 9.6, "r²SCAN-D4": 10.0, "LC-ωPBE-D3(BJ)": 9.4, "ωB97M-V in C-PCM": 7.8}}], "other_minima": [{"point": "intermediate 5", "what": "an adduct", "molecules": "Si₂H₉N₃O₂F₃⁺ + H₂PO₄⁻ + 2 H₂O", "free_energy_at_25_C_kJ_per_mol": {"ωB97M-V": -23.5, "PBE0-D3(BJ)": -34.4, "r²SCAN-D4": -38.0, "LC-ωPBE-D3(BJ)": -33.4, "ωB97M-V in C-PCM": -19.0}, "energy_without_thermal_terms_by_ωB97M-V_kJ_per_mol": -111.8, "centre": "Si6", "centre's_charge": 2.01, "centre's_neighbours": [{"atoms": "Si6–O5", "group": "O(Si), which leaves", "length_ang": 1.672, "bond_order": 0.61, "charge": -0.99, "hydrogen_bonds_accepted": 0}, {"atoms": "Si6–F7", "group": "F", "length_ang": 1.717, "bond_order": 0.49, "charge": -0.63, "hydrogen_bonds_accepted": 1, "angle_from_the_leaving_atom": 91}, {"atoms": "Si6–F8", "group": "F", "length_ang": 1.638, "bond_order": 0.6, "charge": -0.6, "hydrogen_bonds_accepted": 0, "angle_from_the_leaving_atom": 118}, {"atoms": "Si6–F9", "group": "F", "length_ang": 1.686, "bond_order": 0.52, "charge": -0.65, "hydrogen_bonds_accepted": 0, "angle_from_the_leaving_atom": 91}, {"atoms": "Si6–O15", "group": "OH", "length_ang": 1.665, "bond_order": 0.7, "charge": -0.88, "hydrogen_bonds_accepted": 1, "angle_from_the_leaving_atom": 119}]}], "net_reaction": {"about": "That bond's reaction with the neutral reagent, between separate molecules in the continuum with no explicit water, each at 1 mol/L but for water, which is pure. Against eight measured equilibria, ωB97M-V's net reactions are 28 kJ/mol (109%) too favourable for the four in which HF replaces a borate's OH, and 6 (47%) off on average for the rest.", "smiles": "N[Si](N)(N)O[Si](F)(F)F + O=P(O)(O)O >> N[Si](N)(N)O + O=P(O)(O)O[Si](F)(F)F", "free_energy_at_25_C_kJ_per_mol": {"ωB97M-V": 34.4, "PBE0-D3(BJ)": 34.6, "r²SCAN-D4": 34.4, "LC-ωPBE-D3(BJ)": 35.5, "CCSD(T)": 33.1, "ωB97M-V in C-PCM": 35.4}, "energy_without_thermal_terms_by_ωB97M-V_kJ_per_mol": 35.5}, "other_saddles_or_held_points": {"about": "These are the structures' own B3LYP-D4 energies, with no thermal terms, above the reactants' complex. None is on the paths above.", "list": [{"between": ["intermediate 5", "intermediate 3"], "is_a_saddle": true, "energy_kJ_per_mol": -13.5, "changing_bonds_ang": ["Si–O 2.54"]}, {"between": ["intermediate 5", "an adduct"], "is_a_saddle": true, "energy_kJ_per_mol": -7.5, "changing_bonds_ang": ["O–H 1.26", "O–H 1.16"]}, {"between": ["intermediate 2", "an adduct"], "is_a_saddle": true, "energy_kJ_per_mol": -2.8, "changing_bonds_ang": ["O–H 1.18", "O–H 1.24"]}, {"between": ["intermediate 2", "an adduct"], "is_a_saddle": true, "energy_kJ_per_mol": 2.1, "changing_bonds_ang": ["Si–O 2.94"]}, {"between": ["the reactants' complex", "an adduct"], "is_a_saddle": false, "energy_kJ_per_mol": 4.2, "changing_bonds_ang": ["Si–O 3.37"]}, {"between": ["the products' complex", "intermediate 3"], "is_a_saddle": true, "energy_kJ_per_mol": 10.5, "changing_bonds_ang": ["O–Si 2.51", "O–H 1.36", "O–H 1.08"]}, {"between": ["the products' complex", "an adduct"], "is_a_saddle": true, "energy_kJ_per_mol": 17.4, "changing_bonds_ang": ["O–Si 2.93"]}]}, "starts_in_the_search": 10009, "series": ["SiF₃ bound to another Si through O, in which what changes is the group that leaves", "SiF₃–OSi(NH₂)₃ with each etchant"], "structures_ang": {"the separate cluster": ["N -1.439 -0.045 1.647", "Si -0.482 -0.443 0.292", "N -1.521 -1.065 -0.890", "N 0.865 -1.498 0.346", "O 0.237 1.044 -0.050", "Si 1.352 1.809 -0.855", "F 0.982 3.342 -1.035", "F 1.585 1.226 -2.314", "F 2.766 1.776 -0.133", "H -2.011 -0.763 2.087", "H -1.089 0.612 2.341", "H -1.176 -1.535 -1.723", "H -2.473 -0.728 -1.004", "H 0.706 -2.501 0.424", "H 1.698 -1.232 0.868"], "the reactants' complex": ["N -1.857 -1.292 -1.288", "Si -0.913 -1.744 0.018", "N -1.102 -3.363 0.411", "N -1.361 -0.581 1.339", "O 0.701 -1.433 -0.038", "Si 2.247 -1.525 -0.323", "F 2.662 -1.000 -1.758", "F 2.716 -3.047 -0.290", "F 3.140 -0.797 0.760", "O 1.037 3.754 0.304", "P 0.851 2.186 0.639", "O 1.523 1.840 1.933", "O 1.628 1.416 -0.516", "O -0.637 1.957 0.538", "O 0.461 1.321 -2.869", "O -1.983 1.729 -1.760", "O 0.776 -0.462 3.178", "H -2.049 -0.315 -1.516", "H -1.962 -1.904 -2.095", "H -2.007 -3.827 0.388", "H -0.412 -3.881 0.950", "H -2.324 -0.692 1.674", "H -0.712 -0.668 2.157", "H 1.959 4.059 0.357", "H -0.486 1.461 -2.612", "H -1.537 1.912 -0.890", "H 0.502 0.409 -3.197", "H -1.232 0.418 1.027", "H 1.181 1.407 -1.421", "H -2.491 2.524 -1.976", "H 0.600 -0.253 4.107", "H 1.082 0.390 2.771"], "held point 1": ["N -0.962 1.056 3.167", "Si -0.838 0.155 1.759", "N -1.721 -1.289 1.731", "N -1.382 1.272 0.451", "O 0.675 -0.227 1.233", "Si 2.255 -0.232 1.310", "F 2.882 1.221 1.312", "F 2.917 -1.046 0.130", "F 2.750 -0.921 2.652", "O 1.291 -0.996 -2.704", "P 0.628 0.430 -2.465", "O -0.812 0.279 -2.039", "O 0.576 1.032 -3.959", "O 1.514 1.285 -1.605", "O 0.525 -2.941 -1.105", "O 0.574 3.213 0.012", "O -2.022 -1.993 -1.129", "H -0.718 2.044 3.217", "H -0.979 0.618 4.086", "H -1.213 -2.169 1.827", "H -2.615 -1.339 2.219", "H -0.783 2.137 0.426", "H -1.255 0.858 -0.513", "H -2.361 1.567 0.546", "H -1.644 -1.177 -1.539", "H 1.434 1.351 -4.286", "H 1.023 -1.729 -2.064", "H 0.612 -3.801 -1.543", "H 0.982 2.541 -0.600", "H 1.207 3.311 0.739", "H -2.094 -1.762 -0.178", "H -0.449 -2.748 -1.090"], "intermediate 1": ["N -1.617 1.765 0.175", "Si -1.944 0.111 -0.124", "N -1.067 -0.706 1.266", "N -3.580 -0.286 -0.130", "O -1.302 -0.464 -1.489", "Si 0.071 -0.911 -2.286", "F 0.947 0.152 -3.168", "F 0.550 -2.481 -2.158", "F -0.796 -1.310 -3.668", "O 2.894 1.163 -0.806", "P 2.554 -0.356 -0.550", "O 2.682 -0.603 1.010", "O 1.045 -0.526 -0.862", "O 3.490 -1.248 -1.273", "O 0.896 2.797 -0.643", "O 1.021 1.034 2.279", "O 0.047 -3.245 0.587", "H -2.211 2.437 -0.314", "H -1.540 2.052 1.153", "H -0.659 -1.637 1.008", "H -0.286 -0.128 1.636", "H -3.931 -1.144 -0.548", "H -4.231 0.108 0.546", "H 0.037 2.381 -0.366", "H 2.106 0.001 1.560", "H -1.700 -0.877 2.057", "H 2.109 1.804 -0.709", "H 1.040 3.528 -0.023", "H 1.128 1.227 3.224", "H 0.369 -3.162 -0.329", "H 1.028 1.895 1.829", "H 0.850 -3.370 1.116"], "saddle 1": ["N 1.779 -1.487 -0.777", "Si 0.814 -2.243 0.553", "N -0.343 -3.238 -0.430", "N 1.817 -3.129 1.540", "O -0.092 -1.163 1.278", "Si -0.282 0.475 1.576", "F 0.165 0.728 3.141", "F 1.331 0.866 1.153", "F -1.866 0.381 2.080", "O -1.220 2.470 -1.977", "P -0.228 1.606 -1.264", "O 1.046 2.531 -0.936", "O -0.822 1.189 0.140", "O 0.235 0.356 -1.989", "O -0.590 3.352 2.110", "O -2.134 4.222 -0.065", "O -1.529 -1.664 -2.319", "H 2.123 -2.157 -1.480", "H 1.204 -0.746 -1.304", "H -0.861 -2.656 -1.163", "H -1.066 -3.665 0.168", "H 2.509 -3.789 1.189", "H 1.620 -3.256 2.531", "H -1.923 5.127 -0.340", "H 1.595 2.134 -0.233", "H 0.108 -4.018 -0.930", "H 2.611 -1.004 -0.412", "H 0.311 3.675 1.964", "H -1.097 3.680 1.331", "H -2.414 -1.368 -2.054", "H -1.845 3.650 -0.819", "H -0.955 -0.857 -2.260"], "intermediate 2": ["N 1.905 -1.211 -1.356", "Si 1.465 -1.625 0.357", "N -0.103 -2.524 0.087", "N 2.689 -2.584 0.960", "O 1.140 -0.331 1.194", "Si -0.207 0.693 1.634", "F 0.149 0.624 3.275", "F 0.771 2.094 1.504", "F -1.256 -0.635 1.803", "O -1.400 2.492 -1.826", "P -0.346 1.513 -1.381", "O 1.043 2.278 -1.094", "O -0.759 0.872 -0.018", "O -0.009 0.423 -2.384", "O -1.652 1.810 2.117", "O -2.579 3.458 0.371", "O -1.353 -1.904 -2.297", "H 2.011 -2.037 -1.963", "H 1.177 -0.577 -1.821", "H -0.596 -2.314 -0.831", "H -0.767 -2.233 0.825", "H 3.115 -3.342 0.429", "H 2.866 -2.663 1.959", "H -2.000 2.490 1.432", "H 1.153 2.458 -0.134", "H 0.001 -3.545 0.143", "H 2.802 -0.709 -1.400", "H -1.549 2.263 2.969", "H -2.269 4.365 0.518", "H -2.306 -1.773 -2.175", "H -2.164 3.170 -0.492", "H -0.972 -0.993 -2.402"], "saddle 2": ["N 1.923 -1.176 -1.255", "Si 1.422 -1.651 0.433", "N -0.249 -2.324 0.114", "N 2.517 -2.817 0.918", "O 1.284 -0.416 1.397", "Si 0.023 0.800 1.746", "F 0.476 0.824 3.374", "F 1.195 2.033 1.402", "F -1.095 -0.475 2.041", "O -1.664 2.217 -1.639", "P -0.349 1.511 -1.314", "O 0.778 2.628 -1.088", "O -0.474 0.749 0.028", "O 0.110 0.575 -2.408", "O -1.219 2.017 2.039", "O -2.821 2.938 0.373", "O -1.211 -1.803 -2.453", "H 2.029 -1.985 -1.884", "H 1.250 -0.510 -1.735", "H -0.642 -2.143 -0.852", "H -0.894 -1.869 0.787", "H 2.820 -3.581 0.316", "H 2.695 -3.005 1.902", "H -2.170 2.581 1.131", "H 1.113 2.596 -0.158", "H -0.303 -3.338 0.270", "H 2.839 -0.705 -1.245", "H -1.237 2.357 2.944", "H -2.828 3.908 0.429", "H -2.173 -1.685 -2.472", "H -2.312 2.643 -0.597", "H -0.833 -0.893 -2.544"], "intermediate 3": ["N 1.337 -1.115 -0.985", "Si 0.526 -1.749 0.517", "N -1.190 -2.016 -0.082", "N 1.313 -3.178 0.887", "O 0.455 -0.708 1.698", "Si -0.489 0.774 1.957", "F -0.355 0.586 3.628", "F 0.984 1.681 1.926", "F -1.942 -0.135 1.916", "O -1.582 3.172 -0.190", "P -0.998 1.919 -0.945", "O 0.337 2.380 -1.667", "O -0.603 0.892 0.131", "O -1.941 1.406 -1.984", "O -1.417 2.264 2.133", "O -0.950 -0.990 -2.685", "O 2.390 1.445 -0.303", "H 2.066 -1.750 -1.337", "H 0.664 -0.962 -1.769", "H -1.504 -2.988 0.026", "H -1.313 -1.757 -1.089", "H 1.635 -3.833 0.178", "H 1.226 -3.613 1.804", "H -1.388 -0.103 -2.590", "H 1.179 2.128 -1.185", "H -1.825 -1.416 0.475", "H 1.805 -0.198 -0.794", "H -1.023 2.868 2.778", "H -1.167 -1.329 -3.565", "H 3.296 1.790 -0.323", "H -1.573 2.960 0.830", "H 2.046 1.576 0.611"], "saddle 3": ["N 1.892 2.396 -1.504", "Si 1.356 0.906 -0.932", "N 2.010 0.790 0.787", "N 2.001 -0.330 -1.878", "O -0.246 0.594 -0.704", "Si -1.446 1.595 0.356", "F -1.867 2.485 -1.015", "F -0.117 2.622 0.656", "F -2.419 2.529 1.358", "O 0.555 -1.475 1.760", "P -0.784 -0.890 2.079", "O -1.966 -1.613 1.339", "O -0.923 0.612 1.790", "O -1.013 -1.102 3.638", "O -2.694 0.413 0.048", "O -1.076 -1.420 -1.754", "O 0.554 -3.001 -0.504", "H 1.658 3.260 -1.022", "H 2.022 2.543 -2.502", "H 1.667 -0.085 1.240", "H 3.036 0.783 0.817", "H 2.940 -0.256 -2.262", "H 1.707 -1.299 -1.775", "H -0.698 -0.397 -1.261", "H -2.416 -0.925 0.714", "H 1.687 1.571 1.372", "H -3.036 0.413 -0.856", "H 0.245 -3.894 -0.288", "H -0.871 -1.414 -2.704", "H -1.857 -0.755 3.976", "H -0.496 -2.140 -1.329", "H 0.595 -2.516 0.360"], "intermediate 4": ["N 1.758 2.468 -1.509", "Si 1.442 0.945 -0.890", "N 1.980 0.727 0.853", "N 2.288 -0.249 -1.717", "O -0.192 0.660 -0.739", "Si -1.508 1.615 0.369", "F -1.849 2.556 -0.983", "F -0.178 2.595 0.744", "F -2.523 2.485 1.367", "O 0.492 -1.510 1.732", "P -0.876 -0.963 1.978", "O -1.993 -1.676 1.132", "O -1.016 0.548 1.731", "O -1.207 -1.234 3.507", "O -2.680 0.422 -0.091", "O -0.876 -1.430 -1.981", "O 0.884 -2.918 -0.582", "H 2.677 2.717 -1.869", "H 1.206 3.280 -1.245", "H 1.610 -0.167 1.252", "H 3.001 0.727 0.959", "H 2.396 -0.190 -2.728", "H 2.263 -1.219 -1.404", "H -0.546 -0.176 -1.258", "H -2.425 -0.978 0.520", "H 1.606 1.480 1.445", "H -3.052 0.529 -0.977", "H 0.759 -2.482 0.297", "H -0.296 -2.097 -1.523", "H -2.081 -0.921 3.800", "H -1.786 -1.682 -1.762", "H 0.720 -3.860 -0.428"], "saddle 4": ["N 2.345 2.374 -1.682", "Si 1.844 0.771 -1.550", "N 2.282 0.376 0.202", "N 2.690 -0.226 -2.613", "O 0.249 0.461 -1.615", "Si -1.390 1.371 0.599", "F -1.996 2.595 -0.371", "F 0.041 2.200 0.652", "F -2.160 1.835 1.971", "O 0.945 -2.001 1.100", "P -0.413 -1.492 1.417", "O -1.504 -2.066 0.414", "O -0.536 0.047 1.354", "O -0.836 -1.923 2.868", "O -2.386 0.253 -0.175", "O -0.532 -2.009 -2.273", "O -2.744 -0.376 3.768", "H 2.127 3.065 -0.968", "H 2.451 2.806 -2.598", "H 1.942 -0.566 0.494", "H 3.294 0.409 0.371", "H 2.327 -1.123 -2.926", "H 3.693 -0.142 -2.761", "H -0.056 -0.454 -1.876", "H -2.063 -1.299 0.070", "H 1.841 1.042 0.850", "H -2.984 0.603 -0.851", "H -2.642 0.439 3.241", "H 0.225 -2.561 -2.523", "H -1.610 -1.384 3.243", "H -0.804 -2.332 -1.392", "H -3.638 -0.695 3.563"], "the products' complex": ["N 1.779 1.006 -0.652", "Si 0.299 1.248 -1.674", "N -0.623 2.409 -0.623", "N 0.620 1.992 -3.128", "O -0.482 -0.123 -1.830", "Si -0.343 0.121 2.423", "F 0.849 1.271 1.988", "F -1.508 -1.022 2.936", "F -0.028 0.453 3.989", "O -0.484 -3.362 1.940", "P 0.165 -2.384 0.850", "O -0.887 -2.006 -0.175", "O 0.563 -1.067 1.652", "O 1.407 -3.040 0.343", "O -1.461 0.966 1.533", "O 2.968 -1.412 -1.148", "O -3.252 -0.679 0.344", "H 1.585 1.010 0.370", "H 2.484 1.739 -0.813", "H -0.074 3.229 -0.324", "H -1.452 2.781 -1.107", "H 0.971 2.944 -3.209", "H 0.706 1.466 -3.996", "H 2.413 -2.059 -0.636", "H -0.613 -0.875 -1.144", "H -0.975 1.929 0.260", "H 2.254 0.076 -0.872", "H -2.255 0.444 1.248", "H 2.881 -1.679 -2.075", "H -2.496 -1.284 0.155", "H -1.149 -2.894 2.483", "H -3.862 -1.196 0.891"], "intermediate 5": ["N 1.555 -1.650 -1.549", "Si 1.745 -0.965 0.112", "N 3.126 -1.588 0.804", "N 0.207 -1.529 0.870", "O 1.694 0.610 0.028", "Si 1.095 2.167 0.146", "F 0.992 2.014 1.854", "F 2.172 3.378 0.384", "F 1.248 2.394 -1.517", "O -0.608 -0.565 -2.667", "P -1.849 -0.143 -1.926", "O -3.161 -0.608 -2.721", "O -1.994 -0.671 -0.519", "O -1.994 1.442 -1.938", "O -0.546 2.419 0.024", "O -0.329 -0.024 3.179", "O -2.327 1.003 1.594", "H 2.355 -1.414 -2.152", "H 1.474 -2.677 -1.567", "H 3.361 -2.579 0.779", "H 3.646 -1.081 1.518", "H 0.059 -1.074 1.813", "H 0.174 -2.546 1.017", "H 0.675 -1.253 -2.029", "H -3.121 -0.468 -3.683", "H -0.653 -1.263 0.305", "H -1.412 1.889 -1.248", "H -1.106 2.136 0.782", "H 0.283 0.703 2.954", "H -1.176 0.294 2.788", "H -2.336 0.386 0.818", "H -3.248 1.261 1.747"]}, "run_times": ["search by a learned potential (OrbMol-v2) plus a model of solvation (32 atoms): 590 s on 32 vCPUs (AMD EPYC).", "convergence of saddles, with the descents to their ends, by B3LYP-D4 in C-PCM water, in PySCF, 12 runs (32 atoms): 527 to 1,983 s each on 16 vCPUs (AMD EPYC, Intel Xeon).", "relaxation of the lowest candidates by B3LYP-D4 in C-PCM water, in PySCF, 8 runs (32 atoms): 496 to 962 s each on 16 vCPUs (AMD EPYC, Intel Xeon).", "vibrations by B3LYP-D4 in C-PCM water, in PySCF, 13 runs (32 atoms): 923 to 1,572 s each on 32 vCPUs (AMD EPYC, Intel Xeon).", "def2-TZVPD single points in PySCF, in four functionals in SMD water, and in ωB97M-V also in C-PCM and a vacuum, 18 runs (32 atoms): 795 to 1,716 s each on 8 vCPUs (AMD EPYC, Intel Xeon).", "search by a learned potential (OrbMol-v2) plus a model of solvation, 4 runs (11 to 17 atoms): 78 to 428 s each on 16 vCPUs (AMD EPYC, Intel Xeon).", "relaxation of the lowest candidates by B3LYP-D4 in C-PCM water, in PySCF (15 atoms): 373 s on 8 vCPUs (Intel Xeon).", "vibrations by B3LYP-D4 in C-PCM water, in PySCF, 3 runs (11 to 17 atoms): 85 to 212 s each on 16 vCPUs (AMD EPYC).", "relaxation of the lowest candidates by B3LYP-D4 in C-PCM water, in PySCF, 4 runs (8 to 17 atoms): 66 to 437 s each on 4 vCPUs (AMD EPYC).", "search by a learned potential (OrbMol-v2) plus a model of solvation (8 atoms): 161 s on 4 vCPUs (AMD EPYC).", "vibrations by B3LYP-D4 in C-PCM water, in PySCF, 2 runs (8 to 12 atoms): 79 to 191 s each on 4 vCPUs (AMD EPYC).", "def2-TZVPD single points in PySCF, in four functionals in SMD water, and in ωB97M-V also in C-PCM and a vacuum, 5 runs (8 to 17 atoms): 121 to 232 s each on 4 vCPUs (AMD EPYC, Intel Xeon)."]}